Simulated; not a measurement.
{"formula": "Cr2Pt9Sb", "space_group": "P4/mmm", "property": "plasma frequency and Fermi velocity", "method": {"name": "r²SCAN", "program": "The DFT code and BoltzTraP2 26.3.1", "known_error": "In our tests on 28 metals, its plasma frequencies missed the measured ones by 13% in the median and were mostly too high, most of all in the magnets Fe and FeSn, at 1.7 and 2.6 times the measured."}, "notes": ["BoltzTraP2 interpolated the bands from 4800 irreducible k-points. The sums over the Fermi surface are at 300 K, without spin–orbit coupling. The plasma frequency is Drude's, unscreened. All electrons are taken to have one mean free path λ, which isn't calculated. Correlations that make electrons heavier are left out.", "These are the figures of the magnetic order that is given, and can change much with that order.", "The remaining notes are on the crystal's structure and ground state.", "r²SCAN puts the magnetic metals Cr, Fe and Co too low in energy beside many of their compounds, so one that has been made can seem unstable, most of all where that element is among its competing phases.", "r²SCAN can give a metal moments that are too large, or that the real one lacks, and can choose the wrong order."], "caution": "The crystal's structure or ground state is in some doubt; see the notes after the results.", "structure": {"cell": {"a": 3.944, "c": 11.897}, "sites": [["Cr", "2g", 0, 0, 0.3421], ["Pt", "1c", 0.5, 0.5, 0], ["Pt", "2e", 0, 0.5, 0.5], ["Pt", "2h", 0.5, 0.5, 0.3377], ["Pt", "4i", 0, 0.5, 0.1763], ["Sb", "1a", 0, 0, 0]], "relaxed_in": "r²SCAN", "starting_structure": "a calculated one from the Alexandria database"}, "values": {"plasma_frequency_eV": 3.24, "rms_fermi_velocity_1e5_m_per_s": 2.46, "resistivity_times_mean_free_path_1e-16_ohm_m2": 13.4, "lowest_plasma_frequency_eV": 2.53, "highest_plasma_frequency_eV": 3.54, "resistivity_times_mean_free_path_along_best_axis_1e-16_ohm_m2": 11.6, "resistivity_times_mean_free_path_along_worst_axis_1e-16_ohm_m2": 19.4, "spin_polarisation_of_current_percent": 24}, "ground_state": {"method": "r²SCAN", "program": "dft", "energy_above_hull_meV_per_atom": 36, "magnetic_order": "ferromagnetic", "kind_of_order_is_decided_in_this_method": false}, "notes_on_the_results": {"notes": ["The plasma frequency is 3.54 eV in the ab plane and 2.53 along c, with a root mean square of 3.24.", "The resistivity times λ is 11.6 × 10⁻¹⁶ Ω m² in the ab plane and 19.4 along c, with a harmonic mean of 13.4.", "The mean plasma frequency is 2.54 eV for the majority spin and 2.00 eV for the minority spin, which add in squares. In these sums the two spins have 0.76 and 0.27 states per eV and atom, with root-mean-square velocities of 2.25 and 2.97 × 10⁵ m/s. With one relaxation time, the current's spin polarisation is 24%, in favour of the majority spin.", "The remaining notes are on the crystal's structure and ground state.", "The magnetic order is undecided, since the lowest states are too close to rank with confidence."]}, "run_times": {"this_property": ["r²SCAN single point with band energies, 28 runs (12 atoms, 648 k-points, spin-polarised): from 24 s (bands at 56 k-points) to 2.1 min (bands at 369 k-points) on 16 vCPUs, summing to 19 min.", "BoltzTraP2, band interpolation and Boltzmann transport, 5 runs (12 atoms, 23 bands): from 5 s (56 irreducible k-points) to 34 s (1,800 irreducible k-points) on 4 vCPUs (AMD EPYC), summing to 68 s.", "BoltzTraP2, band interpolation and Boltzmann transport (12 atoms, 23 bands, 4,800 irreducible k-points): 1.9 min on 32 vCPUs (Intel Xeon).", "Together these used 6.2 vCPU-hours."]}}